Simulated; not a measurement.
{"material": "amorphous Hf₀.₉Si₀.₁O₁.₇₁N₀.₁₉ on GaN", "family": "amorphous insulators on GaN and silicon carbide", "design": {"channel": "GaN", "host": "Hf", "guest": "Si", "share": 0.1, "nitrogen": 0.1}, "what": "band alignment of amorphous Hf₀.₉Si₀.₁O₁.₇₁N₀.₁₉ on GaN(0001)", "method": "The line-up is the mean of 10 stacks in r²SCAN, and the insulator's edges are the median of 6 vibrating cells in dielectric-dependent PBE0. All were quenched with the learned potential PET-MAD. The channel's edges are HSE06's, with spin–orbit coupling. The code is our DFT code, but for the channel's lattice and spin–orbit shift and the permittivity, which are VASP's. The interfaces are abrupt, with no interlayer. A stack has a gap if r²SCAN gives it over 0.3 eV at its one k-point. The others are averaged in, and the barriers are unsound if they are the majority. The optical permittivity is from r²SCAN in VASP.", "check_against_measurements": {"summary": "Barriers for holes were compared with 18 photoemission values from three groups, mostly of simple oxides on GaN. A change of insulator within one group's values was 0.63 eV off, against 1.03 eV for predicting no change, but among the metal oxides alone it was hardly better than predicting no change. Barriers for electrons failed the same check (1.6 eV off, no better than no change), and oxynitrides, the interface's own dipole and the other properties are unchecked.", "properties": {"barrier for holes": {"bar": "missed, with an error in a change of 0.63 eV, where 0.5 was allowed and predicting no change gives 1.03", "least_change_taken_as_resolved": "0.65 eV"}}, "failed": {"barrier for electrons": "an error in a change of 1.63 eV, against a bar of 0.50 and 1.60 for predicting no change"}}, "known_limit": "Against 12 measured cases on GaN and SiC, ten of this method's conduction edges were within about 0.8 eV, as often high as low. MgO's was about 3 eV too low, and that of an oxide of Al and Ti 1.5 eV too high. So a change in the barrier for electrons between insulators was no better than predicting none.", "caveats": ["By our own rule, a cell is partly crystallised if its cations' strongest Bragg peak is over half a perfect crystal's. Glassy ones have 0.15 to 0.4 of it, and some lie between.", "The hybrid's gaps of these glasses can miss those of real films by about 2 eV either way. Silica's is 9.9 eV against a measured 8.9 (Afanas'ev and Stesmans, 2000), and MgO's barriers on GaN are 2.3 eV for holes and 0.1 for electrons, against a measured 1.2 and 2.8 (Supardan and colleagues, 2019)."], "against_photoemission": "This very pair wasn't compared. In the check's HfO₂ on GaN, the barrier for holes is 0.31 eV above the median of 2 series of measurements (whose values span 1.3 eV). Nitrogen moves the valence edge, and this design may miss by another amount.", "percent_of_stacks_with_a_gap": 100.0, "channel_gap_ev": 3.154, "values": {"electron_barrier_ev": 1.833, "hole_barrier_ev": 0.478, "insulator_gap_ev": 5.466, "density_g_cm3": 8.525, "optical_permittivity": 4.188}, "standard_errors_of_sampling": {"electron_barrier_ev": 0.085, "hole_barrier_ev": 0.091, "insulator_gap_ev": 0.039, "density_g_cm3": 0.109, "optical_permittivity": 0.056}, "partly_crystallised_but_counted_with_the_rest": {"stacks": "0 of 10", "cells_of_the_glass": "0 of 6"}, "definitions": "The barrier for holes is the channel's valence edge less the insulator's, and that for electrons is the insulator's conduction edge less the channel's. By our own rule, the glass's valence edge passes over one filled level for every 20 anions, which in oxides usually puts it 0.2 to 0.7 eV under the highest, and with nitrogen can put it further. Its conduction edge passes over up to as many empty levels that are spread over fewer than ten atoms.", "run_times": ["r²SCAN and HSE06 on the channel's crystal in our DFT code (4 atoms): 11 s on 16 vCPUs (Intel Xeon).", "melt, quench and vibrations of the glass with PET-MAD, 6 runs (102 atoms): 1,376 to 2,090 s each on 4 vCPUs (AMD EPYC).", "r²SCAN relaxation of the glass in our DFT code, 6 runs (102 atoms): 232 to 1,057 s each on 16 vCPUs (Intel Xeon).", "levels of the glass in our DFT code, once with HSE06 and twice with dielectric-dependent PBE0, 6 runs (102 atoms): 679 to 947 s each on 16 vCPUs (Intel Xeon).", "melt and quench of the insulator on the channel with PET-MAD, 10 runs (284 atoms): 782 to 2,667 s each on 16 vCPUs (AMD EPYC, Intel Xeon).", "r²SCAN relaxation of the stack in our DFT code, 10 runs (374 atoms): 452 to 1,276 s each on 16 vCPUs (Intel Xeon)."]}